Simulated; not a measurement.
{"formula": "TiRhAs", "space_group": "Pnma", "property": "vacancy", "of": {"defect": "As vacancy", "charge": 0}, "method": {"name": "r²SCAN supercell, relaxed in a fixed cell", "program": "dft", "known_error": "In 25 pure metals the vacancy's energy was 0.3 eV from the measured one on average and up to 1.1 eV off; no alloy or metallic compound was checked, and of magnetic compounds only two oxides, whose O vacancies were 0.3 and 0.9 eV too high."}, "notes": ["It is in a supercell of 48 atoms that repeats every 9.8 Å.", "In the compound the chemical potential of As is at most its element's, and wherever it is lower, the vacancy costs less by as much.", "The remaining notes are on the crystal's structure and ground state.", "A real form can lie above another if it is made at high pressure or temperature. DFT can also misrank two forms, as r²SCAN puts rutile above anatase, and hcp Co above bcc."], "caution": "The crystal's structure or ground state is in some doubt; see the notes after the results.", "values": {"formation_energy_with_its_atom_put_in_its_element_eV": 3.32, "the_same_with_no_atom_moved_eV": 4.14, "element_as": "black As (space group Cmce, not its usual form)", "change_of_net_moment_muB": 0.0}, "structure": {"cell": {"a": 6.363, "b": 3.811, "c": 7.392}, "sites": [["Ti", "4c", 0.0318, 0.25, 0.1821], ["Rh", "4c", 0.1427, 0.25, 0.5643], ["As", "4c", 0.2485, 0.25, 0.8783]], "relaxed_in": "r²SCAN", "starting_structure": "a measured one from the Crystallography Open Database"}, "ground_state": {"method": "r²SCAN", "program": "dft", "energy_above_hull_meV_per_atom": 53, "magnetic_order": "none"}, "notes_on_the_results": {"notes": ["Relaxing moves the nearest atoms: 4 Rh by between 0.34 Å inwards and 0.05 Å outwards; 5 Ti by 0.06 to 0.27 Å inwards. The distances that shorten by 0.4 Å or more, to under 3.6 Å, are 1 Ti–Ti from 3.81 to 3.28 Å and 1 Rh–Rh from 3.81 to 3.18 Å.", "A learned potential (PET-OMat) gave DFT its first guess, and found no other low minimum by pushing the atoms around this vacancy. From the undistorted crystal, DFT reached the same energy.", "The remaining notes are on the crystal's structure and ground state.", "The crystal lies 53 meV per atom above another structure of this formula, one from OQMD in space group F-43m.", "The ground state's bands, in r²SCAN, touch or overlap only slightly, and that functional can close a real gap."]}, "run_times": {"this_property": ["The learned potential PET-OMat, relaxations of a supercell with a vacancy (47 atoms, 1 defect position): 30 s on 16 vCPUs (AMD EPYC).", "r²SCAN relaxation in a fixed cell, 3 runs (3×3×3 k-mesh): from 36 s (47 atoms, 7 steps) to 81 s (48 atoms, 5 steps) on 16 vCPUs, summing to 2.9 min.", "r²SCAN single point, 7 runs: from 17 s (12 atoms, 864 k-points) to 2.8 min (47 atoms, 6×6×6 k-mesh) on 16 vCPUs, summing to 12 min.", "r²SCAN single point (12 atoms, 108 k-points): 16 s on 4 vCPUs (Intel Xeon).", "Together these used 4.1 vCPU-hours.", "Its runs, timed or not, include those on the perfect crystal, but not any shared ones behind its element's energy."]}}